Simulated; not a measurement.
{"formula": "La4N2Se3", "space_group": "C2/m", "property": "refractive index and optical absorption", "method": {"name": "r²SCAN+rVV10 by independent particles, moved to HSE06's gap, without excitons, local fields, phonons or spin–orbit coupling", "program": "dft", "known_error": "In our tests on 54 crystals with direct gaps over 1.2 eV, it missed the refractive index measured below the gap by 3% on average, while Abbe numbers were about a quarter too high, and absorption near the edge was often only half the measured."}, "notes": ["r²SCAN+rVV10 misplaces the f levels of La, so the transitions from or to them are unreliable.", "The onsets share the error of HSE06's gap. In our tests on 150 semiconductors to which it gave 1 to 4 eV, HSE06 missed the measured gap by 0.3 eV on average, and was up to about 1 eV too narrow in ionic ones.", "Coordinates of k are in the reciprocal axes of the conventional cell.", "The remaining notes are on the crystal's structure and ground state.", "The gap in r²SCAN+rVV10 is typically 20 to 30% too narrow, by our tests."], "caution": "The crystal's structure or ground state is in some doubt; see the notes after the results.", "structure": {"cell": {"a": 13.732, "b": 4.157, "c": 9.704, "beta": 124.32}, "sites": [["La", "4i", 0.1131, 0, 0.3967], ["La", "4i", 0.3086, 0, 0.8698], ["N", "4i", 0.3084, 0, 0.6423], ["Se", "2a", 0, 0, 0], ["Se", "4i", 0.384, 0, 0.2664]], "relaxed_in": "r²SCAN+rVV10", "starting_structure": "a guess, made by putting other elements into another crystal's structure, and relaxing or resizing it with learned potentials"}, "values": {"refractive_index_at_long_wavelengths": 2.57, "electronic_permittivity": 6.62, "refractive_index_at_589_nm": 2.8, "refractive_index_at_589_nm_by_polarisation": {"at 25° from c": 2.75, "along b": 2.8, "at 59° from a": 2.85}, "birefringence_at_long_wavelengths": 0.057, "birefringence_at_589_nm": 0.107, "abbe_number": null, "onset_of_direct_absorption_at_1_per_μm_eV": 2.55, "onset_above_band_gap_eV": 0.63, "onset_of_direct_absorption_at_10_per_μm_eV": 2.87, "direct_absorption_at_589_nm_per_μm": 0, "efficiency_of_an_ideal_solar_cell_0.5_μm_thick_by_direct_absorption_percent": 10.6}, "ground_state": {"method": "r²SCAN+rVV10", "program": "dft", "energy_above_hull_meV_per_atom": 20, "magnetic_order": "none"}, "notes_on_the_results": {"notes": ["Every transition is moved up by 0.48 eV, which makes the least direct gap 2.15 eV, as in HSE06. The band gap in HSE06 is 1.92 eV, and without phonons nothing is absorbed between the two.", "The transition across r²SCAN+rVV10's least direct gap, at the zone-boundary point k = (1, 0, −0.5), is weak: its Kane energy 2|p|²/m is 0.11 eV, as a mean over polarisations. The first transition at that point whose mean Kane energy is 1 eV or more lies 2.12 eV higher.", "Direct absorption that is under 1 per μm, but can still matter in a thick piece, begins at the least direct gap of 2.15 eV.", "Some polarisation reaches 1 per μm at 2.50 eV, and at 2.76 eV all of them do, a spread of 0.26 eV. The first polarisation lies nearly perpendicular to the bc plane and the last at 11° from c, 72° apart.", "Up to 9 eV, the mean ε₂, smoothed by 0.1 eV, has a peak of 9.9 at 4.8 eV.", "The mean index rises by 0.2705 from 656 to 486 nm, for an Abbe number of 6.7, which doesn't count, since the crystal absorbs at or near those wavelengths.", "Sunlight (AM1.5G) offers 16.5 mA/cm² above the band gap of 1.92 eV, of which a film 500 nm thick on a mirror, with no reflection at its front, absorbs 7.2 by direct transitions. With only the radiative loss of a perfect absorber with that gap, a film's efficiency would be 10.6%.", "The remaining notes are on the crystal's structure and ground state.", "The crystal lies 20 meV per atom above another structure of this formula, one built by analogy with a form of Ce₄N₂Se₃, in space group Pnma.", "Another structure of this formula, one from the Materials Project in space group C2/c, lies 18 meV per atom below the crystal."]}, "run_times": {"this_property": ["HSE06 single point with band energies (9 atoms, 81 k-points, bands at 6 k-points): 32 s on 16 vCPUs (AMD EPYC).", "r²SCAN+rVV10 single point with independent-particle optics (9 atoms, 81 k-points, 141 bands, k·p interpolation between the k-points): 83 s on 4 vCPUs (AMD EPYC).", "r²SCAN+rVV10 single point with independent-particle optics (9 atoms, 81 k-points, 1 k-point for the optics, 65 empty bands): 53 s on 4 vCPUs (AMD EPYC).", "Together these used 18 vCPU-minutes."]}}